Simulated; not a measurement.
{"formula": "Pd5BiTe", "space_group": "P4/mmm", "property": "optical response and colour of a metal", "method": {"name": "r²SCAN", "program": "dft", "known_error": "In our tests on 21 metals, its reflectance near 633 nm missed the measured one by 4 percentage points in the median, but by 19 to 28 in copper, TiN and AuAl₂, and in an earlier test by 38 in VN."}, "notes": ["The spectrum is that of independent particles, without local fields or spin–orbit coupling. The free electrons' damping isn't calculated, but taken as 0.1 eV. The transitions between bands are smeared by 0.1 eV, and their lifetimes, which would smooth peaks and dips, are left out.", "A reflectance is a flat surface's at normal incidence, and the colour is that of its mirror reflection in daylight. They and ε are means over polarisations. The film is free-standing and has that mean ε, and the sunlight is AM1.5G. The sphere is far smaller than the wavelength, and a value for a range is a mean over photon energy. The dip is the lowest clear local minimum from 390 to 750 nm, and its place is only rough.", "The lowest plasmon is taken as the first energy at which ε₁ rises through zero with an ε₂ under 2, or under 5 if that zero is sharp."], "structure": {"cell": {"a": 4.287, "c": 7.022}, "sites": [["Pd", "1a", 0, 0, 0], ["Pd", "4i", 0, 0.5, 0.2747], ["Bi", "1c", 0.5, 0.5, 0], ["Te", "1b", 0, 0, 0.5]], "relaxed_in": "r²SCAN", "starting_structure": "a calculated one from the Alexandria database"}, "values": {"unscreened_plasma_energy_of_free_electrons_eV": 4.86, "least_unscreened_plasma_energy_over_polarisations_eV": 4.26, "polarisation_of_plasmon_and_onset": "across c", "lowest_plasmon_eV": null, "interband_onset_eV": null, "reflectance_percent": {"450 nm": 42, "550 nm": 50, "633 nm": 57, "650 nm": 58}, "permittivity_at_633_nm": {"ε1": -5.9, "ε2": 15}, "dip_in_reflectance": {"wavelength_nm": 420, "reflectance_percent": 40}, "interband_ε2": {"0.5 eV": 44, "0.75 eV": 32, "1 eV": 22, "1.25 eV": 24, "1.5 eV": 25, "2 eV": 14, "3 eV": 11, "5 eV": 5.8}, "plasmonic_quality_−ε1/ε2_at_633_nm": 0.4, "colour_CIELAB": {"L*": 77, "a*": 2, "b*": 9, "C*": 9}, "sunlight_absorbed_by_an_opaque_piece_percent": 40, "daylight_through_a_10_nm_film_percent": 35, "width_of_hyperbolic_range_eV": 0.0, "absorption_of_a_small_sphere_in_water_um2_per_um3": {"400 to 700 nm": 21, "700 to 1350 nm": 6.1}, "mean_interband_ε2_from_800_to_2500_nm": 27}, "ground_state": {"method": "r²SCAN", "program": "dft", "energy_above_hull_meV_per_atom": 41, "magnetic_order": "none"}, "notes_on_the_results": {"notes": ["The free electrons' plasma energy is 4.86 eV (5.1 across c and 4.3 along c). The plasmon is given for light polarised across c, where the crystal conducts best. That polarisation's ε₁ first rises through zero at 2.37 eV, but with an ε₂ of 11 that is too damped to count as a plasmon. That polarisation has no plasmon up to 24 eV.", "Up to 8 eV, the mean ε₂ of the transitions between bands has a local peak of 13 at 3.2 eV. For light polarised across c, the ε₂ of the transitions between bands is already over 1 at 0.3 eV, the lowest energy that is looked at, so no onset is given.", "At 633 nm, by axis, ε is −3.1 + 12i across c and −12 + 19i along c. Depending on the polarisation, it reflects 52% across c and 67% along c, a contrast of 15 points.", "The absorption of a small sphere of it in water has no strong, clear peak between 0.5 and 5 eV, but rises to 67 μm² per μm³ by 5 eV. The sphere's plasmon needs ε₁ near −3.5 and a small ε₂.", "From 5.19 eV to 6.08 eV, ε₁ is negative for one polarisation and positive for another, and that is the widest of several such stretches. But to count as hyperbolic it has to be larger in size than ε₂ in both, and no such range is 0.05 eV wide. Within that stretch it comes nearest at 5.40 eV, where ε is 1.1 + 5.0i across c and −1.0 + 6.8i along c."]}, "run_times": {"this_property": ["r²SCAN single point with independent-particle optics (7 atoms, 432 k-points, 127 bands, k·p interpolation between the k-points): 82 s on 4 vCPUs (AMD EPYC)."]}}